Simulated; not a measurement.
{"formula": "Ag2SnGeS4", "space_group": "Ama2", "property": "band gap under pressure", "method": {"name": "r²SCAN, from cells of slightly less and more volume with the shape and atoms relaxed, at 0 K", "program": "dft", "known_error": "In our tests of r²SCAN on nine mostly stiff crystals without moments, the gap's dE/d ln V was on average 1.0 eV from the measured one and its dE/dP 7 meV per GPa, though a soft crystal's error per GPa can be many times that."}, "notes": ["The slopes leave out spin–orbit coupling, which can change them.", "The remaining notes are on the crystal's structure and ground state.", "r²SCAN puts Cu's and Ag's filled d levels too high, so such a compound's gap is typically 0.6 to 1.1 eV too narrow, and can close."], "caution": "Some of these results are doubtful; see the notes after them.", "values": {"gap_slope_with_pressure_meV_per_GPa": -76.9, "gap_slope_with_log_volume_eV": 2.37, "least_direct_gap_slope_with_log_volume_eV": 2.16, "hydrostatic_bulk_modulus_GPa": 30.9}, "structure": {"cell": {"a": 10.062, "b": 10.316, "c": 7.076}, "sites": [["Ag", "8c", 0.0923, 0.1215, 0], ["Sn", "4a", 0, 0, 0.4885], ["Ge", "4b", 0.25, 0.3051, 0.4172], ["S", "4b", 0.25, 0.1204, 0.5774], ["S", "4b", 0.25, 0.4626, 0.6288], ["S", "8c", 0.0644, 0.312, 0.2408]], "relaxed_in": "r²SCAN", "starting_structure": "a calculated one from the Open Quantum Materials Database"}, "ground_state": {"method": "r²SCAN", "program": "dft", "energy_above_hull_meV_per_atom": 15, "band_gap_eV": 1.86, "band_gap_with_spin_orbit_eV": 1.83, "magnetic_order": "none"}, "notes_on_the_results": {"notes": ["With 2% less and more volume (steps of 0.02 in ln V), and the shape and atoms relaxed, the pressure changes by +0.65 and −0.58 GPa, which is a bulk modulus of 30.9 GPa. Each 1% of volume changes a by 0.21%, b by 0.11% and c by 0.67%.", "The r²SCAN gap changes by −50 meV when squeezed and by +45 meV when stretched, so dE/d ln V is 2.37 eV and dE/dP is −76.9 meV per GPa.", "The least direct gap changes by −45 meV when squeezed and by +41 meV when stretched, so its dE/d ln V is 2.16 eV and its dE/dP is −69.9 meV per GPa.", "Its elastic constants didn't settle whether the structure is mechanically stable, and these results are for it with its symmetry kept."]}, "run_times": {"this_property": ["r²SCAN relaxation in a fixed cell, 6 runs (16 atoms, 108 k-points): from 11 s (1 step) to 31 s (6 steps) on 16 vCPUs (AMD EPYC), summing to 2.2 min.", "r²SCAN single point with band energies, 3 runs (16 atoms, 32 k-points, bands at 25 k-points): 27 to 38 s each on 4 vCPUs (AMD EPYC), summing to 93 s.", "Together these used 42 vCPU-minutes."]}}